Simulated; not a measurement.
{"formula": "CuAl2Cr3Se8", "space_group": "R3m", "property": "relaxed structure and formation energy", "method": {"name": "r²SCAN", "program": "dft", "known_error": "On compounds other than oxides and halides in our tests, it missed measured formation enthalpies by 0.06 eV per atom and volumes by 1.6% on average. Its competing phases and elements may have used any of our builds. Put on one zero, their energies agreed within 0.13 meV per atom in nine of ten, but about one magnetic run in fifty ended in another state."}, "notes": ["A learned potential took the relaxation's first steps, and DFT finished it. No distortion of lower symmetry was looked for, except any that an order of spins or orbitals brings, so the crystal may be unstable against one.", "The hull is built from a list of measured and predicted phases of these elements, in the same method. Most of those were relaxed by a learned potential and then loosely by DFT, which in a few left the potential's cell as it was.", "In our tests the cohesive energies of 22 transition metals missed by 0.4 eV per atom on average, and a compound carries its elements' errors in proportion.", "A label such as Al1 counts that element's sites, in the structure's order.", "Our list of phases has no other structure of this formula, so none was compared.", "Its gap is called direct or indirect in the zone of the magnetic cell, which is twice as large as the crystal's primitive cell and folds its bands.", "r²SCAN can choose the wrong magnetic order, or give one to a crystal that really has none."], "caution": "Some of these results are doubtful; see the notes after them.", "structure": {"cell": {"a": 7.423, "c": 18.18}, "sites": [["Cu", "3a", 0, 0, 0], ["Al", "3a", 0, 0, 0.2502], ["Al", "3a", 0, 0, 0.6331], ["Cr", "9b", 0.1715, 0.8285, 0.4578], ["Se", "3a", 0, 0, 0.383], ["Se", "3a", 0, 0, 0.8677], ["Se", "9b", 0.1576, 0.8424, 0.7124], ["Se", "9b", 0.178, 0.822, 0.2069]], "relaxed_in": "r²SCAN", "before_relaxation": {"source": "a calculated one, made by putting other elements into a structure from the Materials Project or the Crystallography Open Database and relaxing it with the learned potential PET-OMat", "space_group": "R3m", "cell": {"a": 7.46, "c": 18.251}, "sites": [["Cu", "3a", 0, 0, 0], ["Al", "3a", 0, 0, 0.2505], ["Al", "3a", 0, 0, 0.6339], ["Cr", "9b", 0.1713, 0.8287, 0.4582], ["Se", "3a", 0, 0, 0.3845], ["Se", "3a", 0, 0, 0.8671], ["Se", "9b", 0.1578, 0.8422, 0.7136], ["Se", "9b", 0.1789, 0.8211, 0.2069]]}}, "values": {"formation_energy_eV_per_atom": -0.862, "energy_above_hull_meV_per_atom": 7, "cohesive_energy_eV_per_atom": 3.84, "band_gap_eV": 0.97, "gap_is_direct": false, "least_direct_gap_eV": 1.11, "density_g_per_cm3": 5.2, "volume_Å3_per_atom": 20.66, "magnetic_order": "antiferromagnetic", "kind_of_order_is_decided_in_this_method": true, "net_moment_μB_per_formula_unit": 0.0, "dimensions_of_bonding": 3, "is_polar": true, "nearest_neighbours_Å": {"Cu–Se": 2.4, "Al–Se": 2.41, "Cr–Se": 2.5}, "neighbours": {"Cu": "4 Se (1 at 2.40 and 3 at 2.41 Å) [CuSe₄ tetrahedron]", "Al1": "4 Se (1 at 2.41 and 3 at 2.42 Å) [AlSe₄ tetrahedron]", "Al2": "6 Se (3 at 2.49 and 3 at 2.62 Å) [AlSe₆ octahedron, angles 83 to 94°]", "Cr": "6 Se (3 at 2.50 and 3 at 2.59 Å) [CrSe₆ octahedron, angles 84 to 94°]", "Se1": "1 Al at 2.41 Å and 3 Cr at 2.59 Å", "Se2": "1 Cu at 2.40 Å and 3 Cr at 2.50 Å", "Se3": "1 Cu at 2.41 Å, 1 Al at 2.49 Å and 2 Cr at 2.50 Å", "Se4": "2 Al at 2.42 and 2.62 Å and 2 Cr at 2.59 Å"}, "shortest_distances_of_other_pairs_Å": {"Al–Cr": 3.55, "Cr–Cr": 3.6}, "lowest_mixture_of_other_formulas": [{"formula": "CuAlCr4Se8", "space_group": "F-43m", "share_of_atoms": 0.5, "formation_energy_eV_per_atom": -0.843, "structure_is_from": "the Materials Project"}, {"formula": "AlCrSe3", "space_group": "Pnma", "share_of_atoms": 0.357, "formation_energy_eV_per_atom": -0.952, "structure_is_by_analogy": true}, {"formula": "CuAlSe2", "space_group": "I-42d", "share_of_atoms": 0.143, "formation_energy_eV_per_atom": -0.753, "structure_is_from": "the Materials Project"}], "energy_above_that_mixture_meV_per_atom": 7}, "notes_on_the_results": {"notes": ["Through its 4 Se, Cu shares corners with 3 Al and 9 Cr. Through its 4 Se, Al1 shares corners with 3 Al (Al–Se–Al 121°) and 9 Cr. Through its 6 Se, Al2 shares edges with 6 Cr, and corners with 3 Cu and 3 Al (Al–Se–Al 121°). Through its 6 Se, Cr shares edges with 2 Al and 4 Cr, and corners with 3 Cu and 3 Al.", "The formation energy is relative to fcc Cu, fcc Al, antiferromagnetic bcc Cr and trigonal Se.", "The relaxed crystal is itself among the listed phases, one built by analogy with a form of CuAl₂Cr₃S₈.", "Without a U, the gap in r²SCAN of a compound with moments on an open d shell can be several times too narrow."]}, "run_times": {"relaxation_and_ground_state": ["r²SCAN single point, 6 runs (14 atoms): from 15 s (4×4×4 k-mesh, light settings) to 66 s (5×5×5 k-mesh, spin-polarised) on 4 vCPUs (AMD EPYC), summing to 3.7 min.", "r²SCAN single point, 8 runs (28 atoms, spin-polarised): from 19 s (64 k-points) to 37 s (32 k-points, light settings) on 16 vCPUs (AMD EPYC), summing to 3.9 min.", "r²SCAN relaxation (14 atoms, 4×4×4 k-mesh, spin-polarised, 6 steps): 26 s on 16 vCPUs (Intel Xeon).", "r²SCAN single point with band energies, 2 runs (28 atoms, 64 k-points, spin-polarised): 61 s (bands at 32 k-points) and 82 s (bands at 46 k-points) on 16 vCPUs (AMD EPYC).", "Together these used 2.0 vCPU-hours."]}}